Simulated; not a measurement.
{"formula": "Sr(SH)2·2H2O", "space_group": "C2/m", "property": "band gap", "method": {"name": "HSE06, without phonons or spin–orbit coupling, but for the values that name the coupling", "program": "dft", "known_error": "In our tests on crystals other than halides to which it gave 4 to 6 eV, HSE06 missed 14 measured band gaps by 0.4 eV on average, nearly always too narrow, and 28 edges of absorption by as much, either way."}, "notes": ["Coordinates of k are in the reciprocal axes of the conventional cell."], "values": {"band_gap_eV": 4.97, "gap_type": "indirect", "valence_top_at": "zone-boundary point k = (0, 0, 0.5)", "conduction_bottom_at": "Γ", "least_direct_gap_eV": 5.09, "least_direct_gap_at": "Γ", "band_gap_with_spin_orbit_eV": 4.97}, "structure": {"cell": {"a": 11.5, "b": 4.629, "c": 5.824, "beta": 114.69}, "sites": [["Sr", "2a", 0, 0, 0], ["O", "4i", 0.1533, 0, 0.4696], ["H", "4i", 0.5015, 0, 0.3306], ["H", "8j", 0.1601, 0.1659, 0.5786], ["S", "4i", 0.3795, 0, 0.1543]], "relaxed_in": "r²SCAN+rVV10", "starting_structure": "a calculated one from the Alexandria database"}, "ground_state": {"method": "r²SCAN+rVV10", "program": "dft", "energy_above_hull_meV_per_atom": 24, "band_gap_eV": 4.23, "magnetic_order": "none"}, "notes_on_the_results": {"notes": ["Spin–orbit coupling doesn't change the gap in r²SCAN on this structure, and so is taken not to change HSE06's."]}, "run_times": {"this_property": ["HSE06 single point with band energies (11 atoms, 48 k-points, bands at 5 k-points): 11 s on 16 vCPUs (Intel Xeon).", "r²SCAN single point, 2 runs (11 atoms): 8 s (60 k-points) and 8 s (315 k-points) on 4 vCPUs.", "r²SCAN single point with band energies, 2 runs (11 atoms, 60 k-points): 7 s (bands at 20 k-points) and 12 s (bands at 113 k-points) on 4 vCPUs (Intel Xeon).", "r²SCAN+SOC single point with band energies (11 atoms, 60 k-points, with a search for the band edges over many further k-points): 11 s on 16 vCPUs (Intel Xeon).", "Together these used 8.2 vCPU-minutes.", "Of these, the runs added for a study of the band edges with spin–orbit coupling (methods run: r²SCAN, r²SCAN+SOC) used 5.3 vCPU-minutes.", "A calculation may also rest on runs that weren't added for it."]}}